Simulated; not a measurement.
{"formula": "SrNiPtGa2", "space_group": "P4/nmm", "property": "plasma frequency and Fermi velocity", "method": {"name": "r²SCAN", "program": "The DFT code and BoltzTraP2 26.3.1", "known_error": "In our tests on 28 metals, its plasma frequencies missed the measured ones by 13% in the median and were mostly too high, most of all in the magnets Fe and FeSn, at 1.7 and 2.6 times the measured."}, "notes": ["BoltzTraP2 interpolated the bands from 126 irreducible k-points. The sums over the Fermi surface are at 300 K, without spin–orbit coupling. The plasma frequency is Drude's, unscreened. All electrons are taken to have one mean free path λ, which isn't calculated. Correlations that make electrons heavier are left out."], "structure": {"origin_choice": 2, "cell": {"a": 4.321, "c": 10.042}, "sites": [["Sr", "2c", 0.25, 0.25, 0.2388], ["Ni", "2a", 0.75, 0.25, 0], ["Pt", "2c", 0.25, 0.25, 0.6361], ["Ga", "2b", 0.75, 0.25, 0.5], ["Ga", "2c", 0.25, 0.25, 0.894]], "relaxed_in": "r²SCAN", "starting_structure": "a calculated one from the Open Quantum Materials Database"}, "values": {"plasma_frequency_eV": 4.73, "rms_fermi_velocity_1e5_m_per_s": 5.68, "resistivity_times_mean_free_path_1e-16_ohm_m2": 12.9, "lowest_plasma_frequency_eV": 3.28, "highest_plasma_frequency_eV": 5.3, "resistivity_times_mean_free_path_along_best_axis_1e-16_ohm_m2": 10.0, "resistivity_times_mean_free_path_along_worst_axis_1e-16_ohm_m2": 30.8}, "ground_state": {"method": "r²SCAN", "program": "dft", "energy_above_hull_meV_per_atom": 28, "magnetic_order": "none"}, "notes_on_the_results": {"notes": ["The plasma frequency is 5.30 eV in the ab plane and 3.28 along c, with a root mean square of 4.73. On their own k-mesh, these sums have 0.50 states per eV and atom at the Fermi level.", "The resistivity times λ is 10.0 × 10⁻¹⁶ Ω m² in the ab plane and 30.8 along c, with a harmonic mean of 12.9."]}, "run_times": {"this_property": ["r²SCAN single point with band energies (10 atoms, 256 k-points, bands at 50 k-points): 19 s on 4 vCPUs (AMD EPYC).", "r²SCAN single point with band energies, 2 runs (10 atoms, 256 k-points): 13 s (bands at 126 k-points) and 16 s (bands at 320 k-points) on 16 vCPUs (AMD EPYC).", "BoltzTraP2, band interpolation and Boltzmann transport, 2 runs (10 atoms, 10 bands): 5 s (126 irreducible k-points) and 9 s (50 irreducible k-points) on 4 vCPUs (AMD EPYC).", "Together these used 9.9 vCPU-minutes."]}}